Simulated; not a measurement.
{"formula": "MgTiPt4Zn2", "space_group": "P4/mmm", "property": "relaxed structure and formation energy", "method": {"name": "r²SCAN", "program": "our DFT code", "known_error": "On alloys and other crystals with few anions or none in our tests, it missed measured formation enthalpies by 0.05 eV per atom and volumes by 1.5% on average. Its competing phases and elements may have used any of our builds. Put on one zero, their energies agreed within 0.13 meV per atom in nine of ten, but about one magnetic run in fifty ended in another state."}, "notes": ["A learned potential took the relaxation's first steps, and DFT finished it. No distortion of lower symmetry was looked for, except any that an order of spins or orbitals brings, so the crystal may be unstable against one.", "The values with spin–orbit coupling rest on a further run, with no atom moved. All the others leave it out. In our tests on six compounds, our DFT code and VASP differed by 0.01 eV per atom on average in the coupling's effect on the formation energy.", "The hull is built from a list of measured and predicted phases of these elements, in the same method. Most of those were relaxed by a learned potential and then loosely by DFT, which in a few left the potential's cell as it was.", "In our tests the cohesive energies of 22 transition metals missed by 0.4 eV per atom on average, and a compound carries its elements' errors in proportion.", "The states at the Fermi level are averaged over about 0.1 eV.", "A label such as Zn1 counts that element's sites, in the structure's order.", "The formation energy is relative to hcp Mg, ω-Ti (lower in r²SCAN than its usual form), fcc Pt and hcp Zn.", "Our list of phases has no other structure of this formula, so none was compared."], "caution": "Some of these results are doubtful; see the notes after them.", "values": {"formation_energy_eV_per_atom": -0.811, "energy_above_hull_meV_per_atom": 32, "cohesive_energy_eV_per_atom": 4.82, "band_gap_eV": 0.0, "states_at_fermi_level_per_eV_per_atom": 0.34, "unenhanced_sommerfeld_coefficient_mJ_per_K2_per_mol_of_atoms": 0.8, "density_g_per_cm3": 13.76, "volume_Å3_per_atom": 14.83, "magnetic_order": "none", "formation_energy_with_spin_orbit_eV_per_atom": -0.781, "band_gap_with_spin_orbit_eV": 0.0, "states_at_fermi_level_with_spin_orbit_per_eV_per_atom": 0.34, "dimensions_of_bonding": 3, "is_polar": false, "nearest_neighbours_Å": {"Mg–Pt": 2.69, "Pt–Zn": 2.69, "Ti–Pt": 2.69}, "neighbours": {"Mg": "8 Pt at 2.69 Å and 2 Zn at 2.87 Å", "Ti": "8 Pt at 2.69 Å and 2 Zn at 2.87 Å", "Pt": "2 Ti at 2.69 Å, 4 Zn at 2.69 Å, 2 Mg at 2.69 Å and 2 Pt at 2.86 and 2.88 Å", "Zn1": "8 Pt at 2.69 Å and 2 Mg at 2.87 Å", "Zn2": "8 Pt at 2.69 Å and 2 Ti at 2.87 Å"}, "lowest_mixture_of_other_formulas": [{"formula": "MgPt2Zn", "space_group": "I4/mmm", "share_of_atoms": 0.5, "formation_energy_eV_per_atom": -0.78, "structure_is_from": "OQMD"}, {"formula": "TiPt2Zn", "space_group": "I4/mmm", "share_of_atoms": 0.5, "formation_energy_eV_per_atom": -0.906, "structure_is_from": "our own calculations"}], "energy_above_that_mixture_meV_per_atom": 32}, "structure": {"cell": {"a": 4.547, "c": 5.739}, "sites": [["Mg", "1a", 0, 0, 0], ["Ti", "1d", 0.5, 0.5, 0.5], ["Pt", "4i", 0, 0.5, 0.2509], ["Zn", "1b", 0, 0, 0.5], ["Zn", "1c", 0.5, 0.5, 0]], "relaxed_in": "r²SCAN", "before_relaxation": {"source": "a calculated one from the Open Quantum Materials Database", "space_group": "P4/mmm", "cell": {"a": 4.58, "c": 5.793}, "sites": [["Mg", "1a", 0, 0, 0], ["Ti", "1d", 0.5, 0.5, 0.5], ["Pt", "4i", 0, 0.5, 0.2512], ["Zn", "1b", 0, 0, 0.5], ["Zn", "1c", 0.5, 0.5, 0]]}}, "notes_on_the_results": {"notes": ["In a separate calculation of its elastic constants at 0 K, a strain lowered the structure's energy, so it came out mechanically unstable. These values are for it undistorted.", "No lower state came from starting with parallel or opposed spins."]}, "run_times": {"relaxation_and_ground_state": ["The learned potential PET-MAD, first guess at the structure, which DFT may not use (8 atoms): 17 s on 4 vCPUs (AMD EPYC).", "Our DFT code, r²SCAN single point, 9 runs: from 7 s (8 atoms, 256 k-points, light settings) to 28 s (16 atoms, 128 k-points, spin-polarised, light settings) on 4 vCPUs (AMD EPYC), summing to 2.2 min.", "Our DFT code, r²SCAN single point (16 atoms, 128 k-points, spin-polarised, light settings): 10 s on 16 vCPUs (AMD EPYC).", "Our DFT code, r²SCAN relaxation (8 atoms, 320 k-points, 5 steps): 15 s on 4 vCPUs (AMD EPYC).", "Our DFT code, r²SCAN single point with band energies (8 atoms, 360 k-points, bands at 165 k-points): 18 s on 4 vCPUs (AMD EPYC).", "Our DFT code, r²SCAN single point with density of states (8 atoms, 245 k-points, 1,960-point k-mesh for the density of states): 11 s on 4 vCPUs (AMD EPYC).", "Our DFT code, r²SCAN+SOC single point with density of states (8 atoms, 245 k-points, 1,960-point k-mesh for the density of states): 24 s on 16 vCPUs (AMD EPYC).", "Together these used 22 vCPU-minutes."]}}